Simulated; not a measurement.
{"formula": "Na3VO2S2", "space_group": "Pbca", "property": "Bader charges", "method": {"name": "r²SCAN, with Bader's analysis of the density", "program": "our DFT code", "known_error": "In our tests on over 100 crystals, our DFT code's and VASP's mean charges of an element differed by 0.01 e in the median, and by about 0.3 e at most, in perchlorates, where our DFT code's match a calculation with all the electrons."}, "notes": ["Sites are numbered by element in the order of the structure's list, and are given only where an element's atoms differ by 0.05 e or more.", "A Bader charge is not an oxidation state: in a salt it's usually smaller, and in an alloy it also counts how the atoms share the space.", "Our own script averages the atoms' charges, and gives any maximum of the density on a bond between two like atoms of a non-metal or metalloid to those atoms.", "The remaining notes are on the crystal's structure and ground state.", "In a chromate or an alkali metal's vanadate, the gap in r²SCAN can be too wide, as four were by 15 to 23% in our tests."], "structure": {"cell": {"a": 5.91, "b": 17.563, "c": 11.61}, "sites": [["Na", "8c", 0.1391, 0.0485, 0.1713], ["Na", "8c", 0.2117, 0.7383, 0.1221], ["Na", "8c", 0.2391, 0.5995, 0.8721], ["V", "8c", 0.1645, 0.1117, 0.4415], ["O", "8c", 0.118, 0.6153, 0.0628], ["O", "8c", 0.2422, 0.5385, 0.3619], ["S", "8c", 0.205, 0.7186, 0.3714], ["S", "8c", 0.2309, 0.6018, 0.6236]], "relaxed_in": "r²SCAN", "starting_structure": "a measured one from the Crystallography Open Database"}, "values": {"mean_charges_e": {"Na": 0.88, "V": 1.97, "O": -1.12, "S": -1.18}, "charges_of_unlike_sites_e": {"S1": -1.15, "S2": -1.2}, "mean_basin_volumes_Å3": {"Na": 9.3, "V": 8.7, "O": 19.1, "S": 37.9}}, "ground_state": {"method": "r²SCAN", "program": "our DFT code", "energy_above_hull_meV_per_atom": 0, "magnetic_order": "none"}, "run_times": {"this_property": ["Our DFT code, r²SCAN single point with Bader charges (64 atoms, 40 k-points): 82 s on 16 vCPUs (Intel Xeon)."]}}